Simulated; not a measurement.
{"material": "amorphous Ta₇₃Ti₁₉Zr₈ oxide", "family": "amorphous high-κ oxides", "design": {"base": "Ta", "second": "Ti", "second_percent": 19, "third": "Zr", "third_percent": 8, "fourth": null, "fourth_percent": 0, "nitrogen": 0}, "nominal_atomic_percent": {"O": 70.28, "Ta": 21.69, "Ti": 5.65, "Zr": 2.38}, "method": "The learned potential PET-MAD-S 1.6 cooled 6 melts of about 101 atoms (starting temperature 3900 to 4500 K) at 87 to 99 K/ps, with its pressure corrected to DFT's, to 45% of their starting temperature, and then to 300 K in a few ps. r²SCAN+rVV10 then relaxed each glass's atoms and volume at 0 K. Springs kept the hot anions from pairing. So fast a quench leaves more disorder than a real glass has, and the composition may really crystallise or unmix. VASP then calculated the cells in r²SCAN+rVV10 at one k-point, without spin. A cell counts as relaxed if no force is over 0.15 eV/Å. A learned potential proposes how the ions follow a strain or a field, and directions in which it slides are pinned. That can leave one cell's modulus a fifth too high. The moduli are Voigt's averages, an upper bound. Neighbours are counted within 1.32 times the cation's usual distance to its three nearest anions, and their means are over the cations. The mean bond length averages each kind of bond's median. The formation energy is from the elements' crystals and molecules, whose runs had their own cutoff and k-meshes, with no correction. The electrons' responses are plain r²SCAN's. The spectrum is of independent electrons on a finer mesh, with the empty bands raised by HSE06's shift. Tauc's line is fitted where α is 30,000 to 200,000 per cm, and no gap is given where it ends well below the cells' lowest transitions. The index is at 633 nm, from ε∞ in a finite field, with that spectrum's dispersion.", "check_against_measurements": {"summary": "Against measurements on dense films and bulk glasses of oxides and oxynitrides, this method's mean error, and its root-mean-square error in a change, were: density 1% low and 5% (45 cases); Young's modulus 18% low and 21% (29 cases); index 1% high and 3% (34 cases); dielectric constant κ 3% low and 37% (76 cases); Tauc gap 13% low and 23% (31 cases, and 1 with no value). Over amorphous materials of all sorts, they were 1% high and 2% for 50 bond lengths, and 1% high and 13% for 53 coordination numbers. No formation energy or thermal conductivity was compared.", "properties": {"density": {"bar": "met", "least_change_taken_as_resolved": "12%"}, "Young's modulus": {"bar": "missed, with an error in a change of 21% (23% among films), against a bar of 11% and 64% for predicting no change", "least_change_taken_as_resolved": "26%"}, "refractive index": {"bar": "missed, with an error in a change of 4.1% among films, against a bar of 3.5% and 19% for predicting no change", "least_change_taken_as_resolved": "7%"}, "dielectric constant κ": {"bar": "missed, with an error in a change of 37% (45% among films), against a bar of 15% and 90% for predicting no change", "least_change_taken_as_resolved": "57%"}, "Tauc gap": {"bar": "missed, with an error in a change of 23%, against a bar of 9% and 39% for predicting no change", "least_change_taken_as_resolved": "26%"}, "mean bond length": {"bar": "missed, with an error in a change of 2.7% among films, against a bar of 2% and 22% for predicting no change", "least_change_taken_as_resolved": "4%"}, "mean coordination number": {"bar": "missed, with an error in a change of 13% (15% among films), against a bar of 10% and 69% for predicting no change", "least_change_taken_as_resolved": "17%"}}}, "density_g_per_cm3": {"mean": 6.874, "standard_error": 0.056, "cells": 6}, "youngs_modulus_gpa": {"mean": 93.46, "standard_error": 5.659, "cells": 6}, "refractive_index": {"mean": 2.146, "standard_error": 0.01, "cells": 4}, "static_dielectric_constant": {"mean": 20.132, "standard_error": 0.619, "cells": 4}, "tauc_gap_ev": {"mean": 4.454, "standard_error": 0.056, "cells": 4}, "mean_coordination": {"mean": 5.722, "standard_error": 0.037, "cells": 6}, "mean_bond_length_angstrom": {"mean": 1.971, "standard_error": 0.005, "cells": 6}, "formation_energy_ev_per_atom": {"mean": -3.111, "standard_error": 0.005, "cells": 6}, "reuss_lower_bound_on_youngs_modulus_gpa": 76.032, "neighbours": {"O": {"Ta": {"number": 1.786, "median_distance_angstrom": 1.968}, "Ti": {"number": 0.42, "median_distance_angstrom": 1.907}, "Zr": {"number": 0.211, "median_distance_angstrom": 2.125}}, "Ta": {"O": {"number": 5.765, "median_distance_angstrom": 1.968}}, "Ti": {"O": {"number": 5.265, "median_distance_angstrom": 1.907}}, "Zr": {"O": {"number": 6.429, "median_distance_angstrom": 2.125}}}, "spectrum": {"note": "Near and below the gap it includes the defect states that so fast a quench leaves.", "photon_energy_ev": [3.5, 4.0, 4.5, 5.0, 5.5, 6.0, 6.5, 7.0, 7.5], "epsilon_2": [0.0, 0.0, 0.035, 0.755, 2.62, 4.658, 5.648, 5.742, 5.468]}, "notes_on_the_results": {"remarks": ["HSE06's highest filled and lowest empty levels at Γ, which may be a defect's, lie 4.41, 4.64, 4.57, 4.39 eV apart in the cells. It puts the six levels on each side of the gap 1.15 eV further apart, on average, than r²SCAN does.", "Tauc's line is fitted to the cells' mean r²SCAN spectrum of independent electrons, raised by that much, where α is 30,000 to 200,000 cm⁻¹. α first reaches 10,000 cm⁻¹ at 4.65 eV and 100,000 cm⁻¹ at 5.15 eV.", "The cells' own indices are 2.151, 2.131, 2.173, 2.130, and those cells' mean density is 6.805 g/cm³."]}, "run_times": ["melt and quench on the learned potential PET-MAD-S 1.6 (with VASP's single points, to correct its pressure), 6 runs (101 atoms): 7,822 to 9,617 s each on 4 vCPUs (AMD EPYC).", "r²SCAN+rVV10 relaxation in VASP, 6 runs (101 atoms): 589 to 2,087 s each on 16 vCPUs (AMD EPYC, Intel Xeon).", "r²SCAN response to a field in VASP, 4 runs (101 atoms): 1,432 to 3,598 s each on 16 vCPUs (AMD EPYC, Intel Xeon).", "r²SCAN+rVV10 force constants in VASP, 4 runs (101 atoms): 653 to 1,995 s each on 16 vCPUs (AMD EPYC, Intel Xeon).", "r²SCAN+rVV10 elastic constants in VASP, 6 runs (101 atoms): 1,262 to 1,666 s each on 16 vCPUs (AMD EPYC, Intel Xeon).", "HSE06 levels in VASP, 4 runs (101 atoms): 252 to 424 s each on 16 vCPUs (AMD EPYC, Intel Xeon).", "r²SCAN optical spectrum in VASP, 4 runs (101 atoms): 786 to 1,135 s each on 16 vCPUs (AMD EPYC)."]}